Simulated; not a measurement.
{"series": "Knocking Cl, kicked with any ligands of its own, off Ge, along the normal", "what_changes": "the face and its ending, and with them the slab", "about": "These values are gathered from the members' own records, and the series may have further members that aren't given here. A pair of members is compared in the methods that have both. The methods disagree on it if two put it in opposite orders, each by more than any stated margin, and it's otherwise too close to tell if one is within that margin. Signs are counted likewise. A percentage is null where the mean size is within the margin. Agreement between methods doesn't show that they're right.", "quantities": [{"quantity": "the least kick that takes it off, in eV", "methods_and_checks": ["Molecular dynamics in r²SCAN in VASP, on few k-points, with each threshold found to within 3%. Where surfaces are compared, each has one site, chosen for its few bonds to the host, and beside a foreign atom if any is. It needn't be the easiest site. A group's atoms all get the same velocity, and the threshold for a recoil of just one of them could be quite different. A sample was searched again in other functionals. Three thresholds in r²SCAN were checked against electron-beam damage. A threshold's largest part is the energy to free an atom, which was checked by 24 elements' cohesive energies, without zero-point or spin–orbit terms. In r²SCAN those are a mean of 0.36 eV (6%) off, and the differences between elements 0.51 eV (25%), of which 94% have the right sign. The three thresholds meet the marks that were set beforehand, but those differences miss theirs, of 20%, so a comparison between elemental solids is rough."], "members": [{"member": "Ge(100)-(2×1), with one Cl on each dimer atom: Cl from atom 75, with 1 bond to Ge", "r²SCAN": 3.98}, {"member": "Ge(111), with one Cl on each top Ge atom: Cl from atom 63, with 1 bond to Ge", "r²SCAN": 3.89}]}, {"quantity": "the frozen removal energy, in eV", "methods_and_checks": ["In VASP, on few k-points. The energy to take the kicked atoms far away with every atom frozen, theirs and the slab's, as single points on the r²SCAN structure. The slab and the free atoms are each neutral, and each the lowest that a few starting spins led to. The other methods start from r²SCAN's electronic states, and only rVV10 has long-range dispersion. Nothing relaxes, so it's more than a desorption energy. It can't be measured."], "members": [{"member": "Ge(100)-(2×1), with one Cl on each dimer atom: Cl from atom 75, with 1 bond to Ge", "r²SCAN": 3.52, "r²SCAN+rVV10": 3.63, "PBEsol": 3.77, "RPBE": 3.24, "HSE06": 3.5}, {"member": "Ge(111), with one Cl on each top Ge atom: Cl from atom 63, with 1 bond to Ge", "r²SCAN": 3.5, "r²SCAN+rVV10": 3.63, "PBEsol": 3.75, "RPBE": 3.17, "HSE06": 3.46}], "agreement": {"margin": 0.1, "all methods": {"on_each_member's_sign": {"agree": 2, "disagree": 0}, "on_each_pair's_order": {"agree": 0, "disagree": 0, "too_close_to_tell": 1}}, "r²SCAN+rVV10 against r²SCAN": {"on_each_member's_sign": {"agree": 2, "disagree": 0}, "on_each_pair's_order": {"agree": 0, "disagree": 0, "too_close_to_tell": 1}, "mean_difference": 0.12, "mean_absolute_difference_as_percent_of_the_mean_size": 3.4, "mean_absolute_difference_in_changes_between_members_as_percent_of_their_mean_size": null}, "PBEsol against r²SCAN": {"on_each_member's_sign": {"agree": 2, "disagree": 0}, "on_each_pair's_order": {"agree": 0, "disagree": 0, "too_close_to_tell": 1}, "mean_difference": 0.25, "mean_absolute_difference_as_percent_of_the_mean_size": 7.1, "mean_absolute_difference_in_changes_between_members_as_percent_of_their_mean_size": null}, "RPBE against r²SCAN": {"on_each_member's_sign": {"agree": 2, "disagree": 0}, "on_each_pair's_order": {"agree": 0, "disagree": 0, "too_close_to_tell": 1}, "mean_difference": -0.305, "mean_absolute_difference_as_percent_of_the_mean_size": 8.7, "mean_absolute_difference_in_changes_between_members_as_percent_of_their_mean_size": null}, "HSE06 against r²SCAN": {"on_each_member's_sign": {"agree": 2, "disagree": 0}, "on_each_pair's_order": {"agree": 0, "disagree": 0, "too_close_to_tell": 1}, "mean_difference": -0.03, "mean_absolute_difference_as_percent_of_the_mean_size": 0.9, "mean_absolute_difference_in_changes_between_members_as_percent_of_their_mean_size": null}}}]}